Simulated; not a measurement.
{"formula": "C2H5O5P", "space_group": "P2_12_12_1", "property": "effective masses", "method": {"name": "r²SCAN+rVV10 without spin–orbit coupling or phonons, as the bare bands' conductivity masses, averaged over each edge's carriers at 300 K", "program": "The DFT code and BoltzTraP2 26.3.1"}, "notes": ["A carrier's mass is the harmonic mean over directions.", "The distance to the next band is the least at one k-point, among the states within 0.1 eV of the edge.", "A density-of-states mass gives the effective density of states at 300 K, and can lie under the conductivity mass where a band isn't parabolic.", "Values are capped at 50 mₑ. A heavier mass is only rough, and the interpolation's noise can make it far too light.", "Coordinates of k are in the reciprocal axes of the conventional cell.", "The remaining notes are on the crystal's structure and ground state.", "In a crystal of molecules, the gap in r²SCAN+rVV10 was typically 35 to 45% narrower than by G₀W₀ in our tests."], "caution": "Some of these results are doubtful; see the notes after them.", "values": {"electron_mass_mₑ": 8.6, "electron_masses_by_direction_mₑ": {"along c": 4.5, "along a": 12, "along b": 26}, "electron_density_of_states_mass_mₑ": 14, "effective_density_of_conduction_states_at_300_K_per_cm3": 1.3e+21, "conduction_bottom_at": "zone-boundary point k = (0, 0, 0.5)", "distance_to_the_next_conduction_band_eV": 0.0, "hole_mass_mₑ": 37, "hole_masses_by_direction_mₑ": {"along c": 23, "along b": 47, "along a": "over 50"}, "hole_density_of_states_mass_mₑ": 31, "effective_density_of_valence_states_at_300_K_per_cm3": 4.3e+21, "valence_top_at": "near k = (0.34, 0.3, 0)", "distance_to_the_next_valence_band_eV": 0.0}, "structure": {"cell": {"a": 5.867, "b": 7.577, "c": 10.268}, "sites": [["C", "4a", 0.1641, 0.2501, 0.1057], ["C", "4a", 0.1626, 0.3262, 0.2407], ["H", "4a", -0.0008, 0.2956, 0.287], ["H", "4a", 0.126, 0.1184, 0.7779], ["H", "4a", 0.1426, 0.5349, 0.9873], ["H", "4a", 0.1598, 0.0326, 0.0104], ["H", "4a", 0.1813, 0.4694, 0.2367], ["P", "4a", 0.1187, 0.7641, 0.845], ["O", "4a", 0.1116, 0.2316, 0.7258], ["O", "4a", 0.1323, 0.6685, 0.9781], ["O", "4a", 0.1457, 0.9585, 0.8702], ["O", "4a", 0.1638, 0.3387, 0.0054], ["O", "4a", 0.1641, 0.0779, 0.1036]], "relaxed_in": "r²SCAN+rVV10", "starting_structure": "a measured one from the Crystallography Open Database"}, "ground_state": {"method": "r²SCAN+rVV10", "program": "dft", "energy_above_hull_meV_per_atom": 110, "magnetic_order": "none"}, "notes_on_the_results": {"notes": ["Two bands meet at the conduction bottom, to within 5 meV.", "Holes, whose edge lies at a point near k = (0.34, 0.3, 0): 23.1 mₑ along c, 47.2 along b and 59 along a, with a harmonic mean of 36.9. Their density-of-states mass, with all bands and valleys, is 31.0 mₑ. At the edge's own wavevector, the next band lies 0.02 eV lower. Among the states within 0.1 eV of the edge, that vertical distance falls to zero.", "HSE06 puts the valence top near k = (0, 0.33, 0), so the holes' masses may differ from these.", "The remaining notes are on the crystal's structure and ground state.", "Its volume ends 6% smaller than in the measured structure from which it began. The calculation leaves out thermal and zero-point expansion."], "on_the_method": {"known_error": "We have no test on crystals of molecules or on bands as narrow as its electrons' and holes', whose masses depend strongly on the functional, and whose real carriers often hop as small polarons."}}, "run_times": {"this_property": ["r²SCAN+rVV10 single point with band energies, 6 runs (52 atoms, 24 k-points): from 8 s (bands at 2 k-points) to 82 s (bands at 320 k-points) on 16 vCPUs, summing to 4.7 min.", "BoltzTraP2, band interpolation and Boltzmann transport (52 atoms, 10 bands, 260 irreducible k-points): 5 s on 4 vCPUs (Intel Xeon).", "Together these used 76 vCPU-minutes."]}}